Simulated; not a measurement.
{"material": "Pt(111) on LiCl(110) (rock salt structure)", "family": "metal films on oxides and halides", "design": {"metal": "Pt(111)", "substrate": "LiCl(110)"}, "interface": "Pt(111) on LiCl(110) (rock salt structure)", "metal_structure": "fcc", "model": "A clean film on a clean face, at 0 K. It is strained to a common cell with at least six of its atoms to a layer, and never to a smaller one or a multiple of that, even where the two lattices match, so it usually meets the face at many different sites. The work of adhesion is the work to part them, or twice the metal's surface energy if that is less. The contact angle follows from it by the Young–Dupré equation.", "method": "r²SCAN+rVV10 with PAW at 450 eV, in the DFT code. The learned potential PET-MAD searched for the face's reconstruction and the film's placing, and DFT relaxed the lowest that it found, with the ceramic's lower half held and the film's outer layers rigid. There is no dipole correction. Each material's crystal and surface energy, and an insulator's band edges, were calculated once beforehand, and aren't among this design's timed runs.", "check_against_measurements": {"summary": "The work of adhesion was compared with published wetting, mostly read at second hand (Harding 1970, Ogino 1973, Li 1992, Gladkikh 2015, and others). Nearly all is of liquid drops, whose works were divided by 0.78, the median ratio of the liquids' measured tensions to the calculated surface energies. On 46 pairs, changes were 0.73 J/m² off, against 0.84 for predicting none, but changes of substrate alone were no better than predicting none, and Fe, Co and Ni on silica came out about 1 J/m² too low. So the least change is supported only for a change of metal. A single contact angle, fitted to all pairs, does better, at 0.60. Pairs that reacted in the laboratory were left out, though some are allowed here, such as Ti on MgO. The angle was not scored, and the height and the barrier are unchecked. Three pairs that were found later, on Y₂O₃ and BaTiO₃, were missed by 0.4 to 0.6 J/m², and leave those figures nearly as they are. Only 16 of the listed crystals were compared, so the rest are unchecked, as are films of Sb, Bi and compounds.", "properties": {"work of adhesion": {"bar": "missed, with an error in a change of 0.73 J/m² where at most 0.45 was allowed, and 73% of signs right where 80% were needed", "least_change_taken_as_resolved": "0.8 J/m²"}}, "failed": {"a work of adhesion's change between two substrates": "an error in a change of 0.68 J/m², against a bar of 0.45 and 0.60 for predicting no change"}}, "work_of_adhesion_J_per_m2": 0.66, "work_to_part_J_per_m2": 0.66, "work_to_part_before_sides_relax_J_per_m2": 0.78, "work_to_part_by_PET_MAD_J_per_m2": 0.42, "contact_angle_degrees": 133, "metal_surface_energy_J_per_m2": 2.1, "ceramic_surface_energy_mean_of_both_faces_J_per_m2": 0.5, "first_layer_above_highest_ceramic_atom_angstrom": 2.55, "first_layer_to_nearest_ceramic_atom": {"Pt–Cl": {"least_angstrom": 2.57, "mean_angstrom": 3.17}, "Pt–Li": {"least_angstrom": 2.69, "mean_angstrom": 3.11}}, "in_the_top_angstrom_of_a_cell_of_the_bare_face": "1 Cl and 1 Li", "area_angstrom2": 73.0, "film_principal_strains": [0.0297, -0.0344], "angle_as_laid_between_film_shortest_in_plane_bond_and_face_shortest_repeat_degrees": 19.5, "k_mesh": [4, 3, 1], "electron_barrier_with_HSE06_edges_eV": 4.63, "ceramic_HSE06_gap_on_its_mesh_eV": 7.91, "barrier_range_over_the_middle_atoms_eV": 0.4, "barrier_definition": "The bulk's HSE06 conduction edge, lined up on the electrostatic potential at the slab's middle atoms, less the slab's r²SCAN+rVV10 Fermi level. The range is the span of those atoms' line-ups. That span is between single sites of a thin, relaxed slab, and isn't the mean's error. In 173 test designs the innermost atoms alone moved the mean by at most about 0.25 eV.", "bulk_HSE06_and_r2SCAN_edges_seconds_on_16_CPUs": 10, "crystals": ["LiCl is indexed in Fm-3m, with a = 5.080 Å, as DFT relaxed it. It started from the Crystallography Open Database's entry 1010326, which PET-MAD relaxed first."], "structure_relaxed_by_PET_MAD": {"cell_angstrom": [[7.184, 0.0, 0.0], [0.0, 10.16, 0.0], [0.0, 0.0, 27.654]], "elements": ["Cl", "Cl", "Cl", "Cl", "Li", "Li", "Li", "Li", "Cl", "Cl", "Cl", "Cl", "Li", "Li", "Li", "Li", "Cl", "Cl", "Cl", "Cl", "Li", "Li", "Li", "Li", "Cl", "Cl", "Cl", "Cl", "Li", "Li", "Li", "Li", "Cl", "Cl", "Cl", "Cl", "Li", "Li", "Li", "Li", "Pt", "Pt", "Pt", "Pt", "Pt", "Pt", "Pt", "Pt", "Pt", "Pt", "Pt", "Pt", "Pt", "Pt", "Pt", "Pt", "Pt", "Pt", "Pt", "Pt", "Pt", "Pt", "Pt", "Pt", "Pt", "Pt", "Pt", "Pt", "Pt", "Pt", "Pt", "Pt", "Pt", "Pt", "Pt", "Pt", "Pt", "Pt", "Pt", "Pt", "Pt", "Pt", "Pt", "Pt"], "positions_angstrom": [[7.176, 2.537, 5.5], [7.176, 7.617, 5.5], [3.584, 2.537, 5.5], [3.584, 7.617, 5.5], [7.179, 10.146, 5.786], [7.179, 5.066, 5.786], [3.587, 10.146, 5.786], [3.587, 5.066, 5.786], [1.79, 10.158, 7.337], [1.79, 5.078, 7.337], [5.382, 10.158, 7.337], [5.382, 5.078, 7.337], [1.779, 2.533, 7.188], [1.779, 7.612, 7.188], [5.371, 2.533, 7.188], [5.371, 7.612, 7.188], [0.0, 2.54, 9.146], [0.0, 7.62, 9.146], [3.592, 2.54, 9.146], [3.592, 7.62, 9.146], [0.0, 0.0, 9.146], [0.0, 5.08, 9.146], [3.592, 0.0, 9.146], [3.592, 5.08, 9.146], [1.788, 0.036, 10.945], [1.806, 5.046, 11.025], [5.413, 0.01, 10.943], [5.392, 5.079, 10.991], [1.771, 2.525, 10.923], [1.864, 7.658, 10.94], [5.345, 2.525, 10.933], [5.393, 7.648, 10.887], [7.05, 2.551, 12.748], [7.332, 7.727, 12.735], [3.55, 2.389, 12.754], [3.68, 7.653, 12.584], [7.184, 10.195, 12.707], [7.186, 5.121, 12.659], [3.616, 10.074, 12.661], [3.592, 5.207, 12.736], [7.095, 5.526, 15.289], [11.67, 4.633, 15.259], [9.084, 3.728, 15.304], [7.724, 8.255, 15.201], [5.098, 7.332, 15.329], [9.696, 6.415, 15.304], [8.383, 11.037, 15.294], [5.747, 10.084, 15.24], [10.336, 9.21, 15.288], [6.515, 13.011, 15.187], [11.082, 12.05, 15.182], [8.446, 5.004, 17.636], [5.847, 4.034, 17.567], [10.414, 3.148, 17.614], [9.077, 7.788, 17.593], [6.467, 6.85, 17.638], [11.056, 5.92, 17.64], [9.752, 10.55, 17.6], [7.143, 9.624, 17.565], [11.712, 8.716, 17.636], [7.796, 12.388, 17.611], [5.161, 11.477, 17.534], [9.88, 4.579, 19.887], [7.268, 3.655, 19.887], [4.656, 2.732, 19.887], [10.534, 7.35, 19.887], [7.921, 6.426, 19.887], [5.309, 5.502, 19.887], [11.187, 10.12, 19.887], [8.574, 9.197, 19.887], [5.962, 8.273, 19.887], [9.227, 11.968, 19.887], [6.615, 11.044, 19.887], [6.833, 5.194, 22.154], [11.404, 4.271, 22.154], [8.792, 3.347, 22.154], [7.486, 7.965, 22.154], [4.874, 7.042, 22.154], [9.445, 6.118, 22.154], [8.139, 10.736, 22.154], [5.526, 9.812, 22.154], [10.098, 8.889, 22.154], [6.18, 12.583, 22.154], [10.751, 11.66, 22.154]]}, "structure_relaxed_by_DFT": {"cell_angstrom": [[7.184, 0.0, 0.0], [0.0, 10.16, 0.0], [0.0, 0.0, 27.654]], "elements": ["Cl", "Cl", "Cl", "Cl", "Li", "Li", "Li", "Li", "Cl", "Cl", "Cl", "Cl", "Li", "Li", "Li", "Li", "Cl", "Cl", "Cl", "Cl", "Li", "Li", "Li", "Li", "Cl", "Cl", "Cl", "Cl", "Li", "Li", "Li", "Li", "Cl", "Cl", "Cl", "Cl", "Li", "Li", "Li", "Li", "Pt", "Pt", "Pt", "Pt", "Pt", "Pt", "Pt", "Pt", "Pt", "Pt", "Pt", "Pt", "Pt", "Pt", "Pt", "Pt", "Pt", "Pt", "Pt", "Pt", "Pt", "Pt", "Pt", "Pt", "Pt", "Pt", "Pt", "Pt", "Pt", "Pt", "Pt", "Pt", "Pt", "Pt", "Pt", "Pt", "Pt", "Pt", "Pt", "Pt", "Pt", "Pt", "Pt", "Pt"], "positions_angstrom": [[7.176, 2.537, 5.5], [7.176, 7.617, 5.5], [3.584, 2.537, 5.5], [3.584, 7.617, 5.5], [7.179, 10.146, 5.786], [7.179, 5.066, 5.786], [3.587, 10.146, 5.786], [3.587, 5.066, 5.786], [1.79, 10.158, 7.337], [1.79, 5.078, 7.337], [5.382, 10.158, 7.337], [5.382, 5.078, 7.337], [1.779, 2.533, 7.188], [1.779, 7.612, 7.188], [5.371, 2.533, 7.188], [5.371, 7.612, 7.188], [0.0, 2.54, 9.146], [0.0, 7.62, 9.146], [3.592, 2.54, 9.146], [3.592, 7.62, 9.146], [0.0, 0.0, 9.146], [0.0, 5.08, 9.146], [3.592, 0.0, 9.146], [3.592, 5.08, 9.146], [1.785, 0.024, 10.956], [1.804, 5.046, 11.003], [5.405, 0.007, 10.937], [5.382, 5.077, 10.974], [1.761, 2.514, 10.971], [1.853, 7.653, 10.952], [5.34, 2.525, 10.947], [5.427, 7.646, 10.945], [7.03, 2.556, 12.694], [7.292, 7.688, 12.668], [3.54, 2.407, 12.706], [3.669, 7.645, 12.573], [7.17, 10.167, 12.725], [7.176, 5.088, 12.643], [3.637, 10.108, 12.678], [3.592, 5.182, 12.721], [7.028, 5.483, 15.295], [11.61, 4.587, 15.28], [9.011, 3.678, 15.308], [7.676, 8.238, 15.22], [5.046, 7.316, 15.316], [9.629, 6.382, 15.305], [8.33, 10.994, 15.296], [5.707, 10.072, 15.259], [10.294, 9.186, 15.297], [6.451, 12.938, 15.207], [10.996, 12.008, 15.196], [8.45, 5.017, 17.601], [5.852, 4.072, 17.567], [10.415, 3.164, 17.58], [9.1, 7.797, 17.571], [6.486, 6.864, 17.592], [11.06, 5.928, 17.601], [9.767, 10.571, 17.574], [7.146, 9.625, 17.559], [11.717, 8.718, 17.594], [7.791, 12.392, 17.577], [5.178, 11.492, 17.525], [9.9, 4.586, 19.837], [7.287, 3.662, 19.837], [4.675, 2.738, 19.837], [10.553, 7.356, 19.837], [7.94, 6.433, 19.837], [5.328, 5.509, 19.837], [11.206, 10.127, 19.837], [8.594, 9.204, 19.837], [5.981, 8.28, 19.837], [9.247, 11.974, 19.837], [6.634, 11.051, 19.837], [6.852, 5.201, 22.103], [11.424, 4.278, 22.103], [8.811, 3.354, 22.103], [7.505, 7.972, 22.103], [4.893, 7.048, 22.103], [9.464, 6.125, 22.103], [8.158, 10.743, 22.103], [5.546, 9.819, 22.103], [10.118, 8.896, 22.103], [6.199, 12.59, 22.103], [10.771, 11.666, 22.103]]}, "run_times": ["search of a film's placings with PET-MAD (84 atoms): 59 s on 16 vCPUs (Intel Xeon).", "r²SCAN+rVV10 relaxation of a slab, 5 runs (40 to 84 atoms): 39 to 503 s each on 16 vCPUs (AMD EPYC, Intel Xeon).", "r²SCAN+rVV10 levels of a slab (84 atoms): 175 s on 16 vCPUs (Intel Xeon)."]}